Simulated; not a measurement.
{"formula": "YAgTe2", "space_group": "P-42_1m", "property": "surface energy and band edges", "of": {"face": "(0 0 1)", "termination": "2 Te, with Y at 0.40 Å beneath it as cut"}, "method": {"name": "r²SCAN+rVV10 on a slab, with HSE06 for the band edges that are marked so", "program": "dft", "known_error": "In our tests on ten faces, ionisation energies were on average 0.4 eV off in HSE06 and 0.8 in r²SCAN, and up to 1.1 and 1.7 too low (MgO), and seven faces' affinities 0.3 and 0.4 eV off on average, and up to 0.9 and 1.2; the surface energy is untested."}, "notes": ["The cut breaks 7.9 Y–Te (3.13 Å) bonds per nm², for the two new faces together.", "The slab is bare and stoichiometric. A learned potential (PET-OMat) chose its cut and starting positions, from which r²SCAN+rVV10 relaxed it, with its middle held. A reconstruction may have been missed.", "The values leave out spin–orbit coupling.", "The remaining notes are on the crystal's structure and ground state.", "r²SCAN+rVV10 puts Cu's and Ag's filled d levels too high, so such a compound's gap is typically 0.6 to 1.1 eV too narrow, and can close."], "caution": "The crystal's structure or ground state is in some doubt; see the notes after the results.", "values": {"surface_energy_J_per_m2": 0.52, "ionisation_energy_eV": 4.97, "electron_affinity_eV": 3.91, "ionisation_energy_hse06_eV": 5.14, "electron_affinity_hse06_eV": 3.7, "gap_at_face_eV": 1.07, "tensile_surface_stress_averaged_over_directions_N_per_m": 1.1, "outer_atoms_move_out_from_slab_middle_A": {"Te": 0.12}}, "structure": {"cell": {"a": 7.114, "c": 4.633}, "sites": [["Ag", "2a", 0, 0, 0], ["Y", "2c", 0, 0.5, 0.2001], ["Te", "4e", 0.2026, 0.7026, 0.7129]], "relaxed_in": "r²SCAN+rVV10", "starting_structure": "a calculated one from the Materials Project", "slab": {"atoms": 40, "thickness_A": 23.2, "surface_cell": {"a": 7.11, "b": 7.11, "gamma": 90.0}}}, "ground_state": {"method": "r²SCAN+rVV10", "program": "dft", "energy_above_hull_meV_per_atom": 2, "magnetic_order": "none"}, "notes_on_the_results": {"notes": ["The remaining notes are on the crystal's structure and ground state.", "Only estimates put some other structures of this formula higher, so one may still be lower. They rest on stored DFT results in the DFT code's r²SCAN, shifted by a fit to the scale of the DFT code's r²SCAN+rVV10. Only the shift depends on structures that a learned potential relaxed."]}, "run_times": {"this_property": ["The learned potential PET-OMat, first guess at the structure, which DFT may not use (8 atoms): 14 s on 4 vCPUs (AMD EPYC).", "The learned potential PET-OMat, screening and relaxations of candidate slabs, 3 runs (at most 128 atoms): from 37 s (1 face) to 3.1 min (12 faces) on 16 vCPUs (AMD EPYC), summing to 4.5 min.", "r²SCAN+rVV10 relaxation in a fixed cell, 2 runs (24 atoms, cell with vacuum): 43 s (9 k-points, 4 steps) and 1.7 min (6 k-points, 5 steps) on 4 vCPUs (Intel Xeon).", "r²SCAN+rVV10 relaxation in a fixed cell, 4 runs (cell with vacuum): from 23 s (16 atoms, 12 k-points, 5 steps) to 52 s (40 atoms, 6 k-points, 5 steps) on 16 vCPUs (AMD EPYC), summing to 2.5 min.", "r²SCAN+rVV10 single point, 9 runs: from 11 s (8 atoms, 54 k-points) to 80 s (24 atoms, 9 k-points, cell with vacuum) on 4 vCPUs, summing to 3.9 min.", "r²SCAN+rVV10 single point, 3 runs (cell with vacuum): from 16 s to 26 s (both of those: 40 atoms, 9 k-points) on 16 vCPUs (AMD EPYC), summing to 61 s.", "r²SCAN+rVV10 single point with band energies, 3 runs (cell with vacuum): from 25 s (40 atoms, 9 k-points, bands at 10 k-points) to 82 s (40 atoms, 9 k-points, bands at 16 k-points) on 16 vCPUs (AMD EPYC), summing to 2.8 min.", "r²SCAN+rVV10 single point with band energies, 2 runs (8 atoms, bands at 1 k-point): 6 s (45 k-points) and 8 s (64 k-points) on 4 vCPUs (AMD EPYC).", "HSE06 single point with band energies (8 atoms, 64 k-points, bands at 2 k-points): 20 s on 16 vCPUs (AMD EPYC).", "HSE06 single point, 3 runs (cell with vacuum): from 3.9 min (16 atoms, 6 k-points) to 9.9 min (24 atoms, 4 k-points) on 16 vCPUs (AMD EPYC), summing to 19 min.", "Together these used 8.6 vCPU-hours.", "These runs were for 3 cuts of its faces together."]}}